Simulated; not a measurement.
{"formula": "Ti4CN", "space_group": "P2_1/c", "property": "surface energy and work function", "of": {"face": "(0 0 1)", "termination": "2 Ti, with CN at 0.78 Å beneath it as cut"}, "method": {"name": "r²SCAN on a slab", "program": "dft", "known_error": "In our r²SCAN tests, work functions were 0.2 eV too low on average and up to 0.7 (37 faces of 16 crystals), and five elements' mean surface energies within 21% of measurement; compounds' are untested."}, "notes": ["The surface stress is rough: in our test on one face of a metal, it went from 0.8 to 1.9 N/m with the mesh and the thickness.", "The cut breaks 48.1 Ti–Ti (2.84 to 3.13 Å), 6.9 Ti–C (2.11 Å) and 6.9 Ti–N (2.08 Å) bonds per nm², for the two new faces together.", "The slab is bare and stoichiometric. A learned potential (PET-OMat) chose its cut and starting positions, from which r²SCAN relaxed it. A reconstruction may have been missed, and no other thickness was tried."], "structure": {"cell": {"a": 5.85, "b": 4.971, "c": 5.851, "beta": 116.53}, "sites": [["Ti", "4e", 0.1537, 0.2013, 0.3551], ["Ti", "4e", 0.3562, 0.7019, 0.6529], ["C", "2a", 0, 0, 0], ["N", "2d", 0.5, 0, 0.5]], "relaxed_in": "r²SCAN", "starting_structure": "a calculated one from the Alexandria database", "slab": {"atoms": 24, "thickness_A": 10.5, "surface_cell": {"a": 4.97, "b": 5.85, "gamma": 90.0}}}, "values": {"surface_energy_J_per_m2": 2.79, "work_function_eV": 2.84, "tensile_surface_stress_averaged_over_directions_N_per_m": 1.7, "outer_atoms_move_out_from_slab_middle_A": {"Ti": -0.28}}, "ground_state": {"method": "r²SCAN", "program": "dft", "energy_above_hull_meV_per_atom": 0, "magnetic_order": "none"}, "run_times": {"this_property": ["The learned potential PET-OMat, first guess at the structure, which DFT may not use (12 atoms): 7 s on 4 vCPUs (Intel Xeon).", "The learned potential PET-OMat, screening and relaxations of candidate slabs, 3 runs (at most 112 atoms): from 60 s (1 face) to 4.3 min (13 faces) on 16 vCPUs (AMD EPYC), summing to 6.6 min.", "r²SCAN relaxation in a fixed cell, 2 runs (cell with vacuum, 6 steps): 48 s (36 atoms, 30 k-points) and 56 s (24 atoms, 56 k-points) on 16 vCPUs (AMD EPYC).", "r²SCAN relaxation in a fixed cell (24 atoms, 56 k-points, cell with vacuum, 6 steps): 5 s on one H100 GPU.", "r²SCAN single point (36 atoms, 72 k-points, cell with vacuum): 5 s on one H100 GPU.", "r²SCAN single point, 2 runs (12 atoms): 15 s (1,430 k-points) and 51 s (1,368 k-points) on 16 vCPUs (AMD EPYC).", "r²SCAN single point, 3 runs: from 90 s (12 atoms, 1,430 k-points) to 2.9 min (24 atoms, 110 k-points, cell with vacuum) on 4 vCPUs, summing to 5.9 min.", "Together these used 2.9 vCPU-hours and 9 s of an H100.", "These runs were for 3 cuts of its faces together."]}}